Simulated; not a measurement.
{"formula": "FrNiP3O9", "space_group": "R32", "property": "band gap", "method": {"name": "HSE06, without phonons or spin–orbit coupling, but for the values that name the coupling", "program": "dft", "known_error": "In our tests on 44 magnetic insulators of 3d metals, HSE06 missed the measured gap, mostly an edge of absorption, by 0.7 eV on average, and was usually too wide."}, "notes": ["Whether the gap is direct is judged in the zone of the magnetic cell, which is twice as large as the crystal's primitive cell and folds its bands.", "Excitations within a partly filled d shell can absorb light far below this gap.", "That is with the moments along c, and is only an estimate, since a magnet's band edges may be other states in the two methods.", "The remaining notes are on the crystal's structure and ground state.", "Nearly all the compounds of Fr from which the hull is built are copies of like elements' compounds, so a missing competing phase is likelier than usual.", "r²SCAN+U can choose the wrong magnetic order, or give one to a crystal that really has none."], "structure": {"cell": {"a": 10.28, "c": 7.486}, "sites": [["Fr", "3a", 0, 0, 0], ["Ni", "3b", 0, 0, 0.5], ["P", "9d", 0.5741, 0, 0], ["O", "9e", 0.6524, 0, 0.5], ["O", "18f", 0.0939, 0.9039, 0.344]], "relaxed_in": "r²SCAN+U (U = 2.4 eV on Ni)", "starting_structure": "a guess, made by putting other elements into another crystal's structure, with its cell estimated from like compounds, by learned potentials and a fit to DFT's volumes"}, "values": {"band_gap_eV": 6.21, "gap_type": "direct", "least_direct_gap_eV": 6.21, "band_gap_with_spin_orbit_eV": 6.18, "sizes_of_the_largest_moments_within_atomic_spheres_μB": {"Ni": 1.76}}, "ground_state": {"method": "r²SCAN+U", "program": "dft", "energy_above_hull_meV_per_atom": 0, "band_gap_eV": 5.05, "band_gap_with_spin_orbit_eV": 5.02, "magnetic_order": "antiferromagnetic"}, "notes_on_the_results": {"notes": ["The gap with spin–orbit coupling is HSE06's, less the 0.03 eV that the coupling takes from the gap in r²SCAN+U on this structure.", "The remaining notes are on the crystal's structure and ground state.", "The crystal's relaxation began in space group R3 with 14 atoms in the primitive cell, and ended within 0.03 Å of the higher symmetry of space group R32."]}, "run_times": {"this_property": ["HSE06 single point with band energies (28 atoms, 3×3×3 k-mesh, bands at 2 k-points, spin-polarised): 83 s on 32 vCPUs (Intel Xeon)."]}}